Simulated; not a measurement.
{"title": "the dangling bond of (*Si)₃Si• taking F from SF₆, on Si(111), with one H on each top Si atom", "sort": "a dangling bond's halogenation", "process": "chemical etching, by neutral molecules or atoms in a vacuum, with no ions, light or solvent", "equation": "(*Si)₃Si• + SF₆(g) → (*Si)₃SiF + SF₅(g)", "notation": "A star marks an atom that is bound to the rest of the solid, a dot a dangling bond, and (g) one molecule or atom in the gas.", "surface": "Si(111), with one H on each top Si atom. On the reacting Si atom, H was taken off, which leaves a dangling bond.", "molecules": ["SF₆, sulfur hexafluoride"], "series": [{"series": "A dangling bond takes a halogen from a molecule (the surface: Si(111), with one H on each top Si atom; the site: 1; the atom's end groups: none; the atom's bonds to the solid: 3)", "what_changes": "the etchant", "here": "SF₆"}, {"series": "A dangling bond takes a halogen from a molecule (the etchant: SF₆; the atom's end groups: none; the atom's bonds to the solid: 3)", "what_changes": "the surface and its site", "here": "Si(111), with one H on each top Si atom; site 1; (*Si)₃Si"}], "method": {"slab": "The slab was cut from the bulk crystal, with 3 bilayers and an H-capped back. The lowest bilayer and its H are held. For this record DFT relaxed all but the 27 held atoms of the slab's 71 (Si₅₄H₁₇), in a periodic cell of 11.53 by 11.53 Å at 120° (1.15 nm²) that is 27.5 Å high. The cell's sides and the held atoms' places were set beforehand, with our DFT code, another plane-wave PAW code.", "dft": "Plane-wave PAW DFT in VASP 6.6.1, with a cutoff of 500 eV, a 2×2 mesh of k-points shifted from Γ by 0.5 and 0.5 of a step, Gaussian smearing of 0.01 eV and a dipole correction. Each gas is one molecule in a box, at the same cutoff. The PAW datasets are VASP's F_GW_new, H_GW, S_h and Si, whose projectors are applied in real space on slabs. Structures were converged on r²SCAN+rVV10's own forces, to 0.03 eV/Å unless a doubt says otherwise, by our optimiser, in which a learned potential only chooses the next point. Each energy is then a single point from a fresh start, with its total moment held at a whole number. Where a closed shell on a slab had orbitals that polarise easily, or a narrow gap, a start with opposed moments was tried too, and a triplet if that won, if the gap was narrow or, in r²SCAN+rVV10, if one atom had filled and empty levels close together. A molecule with a small gap was tried at other total moments. Other methods began from r²SCAN+rVV10's moments, and on a slab kept an open shell's total. The lowest state is given, and that search can miss a lower one. The values in HSE06-D3(BJ), rev-vdW-DF2 and RPBE are such single points on r²SCAN+rVV10's structures, and not those methods' own minima or saddles. RPBE has no dispersion term, so can put a state that dispersion binds, as it does a large adsorbed molecule, far too high. Short launches in RPBE start each run, seed its spins, and print the charges of r²SCAN+rVV10's orbitals, which they then hold still. Their energies and forces, of which VASP can warn, aren't used. HSE06's exact exchange is on VASP's coarser grid (PRECFOCK = Fast), which by an estimate puts about 1% of such cases off by 0.02 to 0.05 eV, or over 10% of a small value.", "search": "Paths were searched with the potential PET-MAD (PET-MAD-S 1.6, learned from r²SCAN without spin), with D3(BJ) added. From 1 choice of reacting atoms it relaxed 112 poses with the bonds half made, tried to climb from 18 of them to saddles, and drove the bonds from 10 other starts, and found 13 paths, repeats included. One of the lowest paths was then tried in DFT. Each saddle has a negative curvature in DFT, and was followed down on both sides. A lower path, or another reaction altogether, may exist. Any barrier between the gas and the path's start wasn't searched for in DFT. Beside those counts, a second search from 33 new starts, with another learned potential, offered DFT no further path. The lowest product was also sought by a second search, from new starts.", "clusters": "A value “on a cluster” is the slab's in HSE06-D3(BJ), plus the named method's less HSE06-D3(BJ)'s on H9F6SSi4, which is cut from each structure around the reacting atoms, with H on its 9 cut bonds. A gas is its own cluster. Those runs are PySCF's, all-electron and scalar-relativistic (X2C), with density fitting and no counterpoise correction. The functionals are in x2c-TZVPPall with added diffuse functions, and the VV10 and rVV10 terms are evaluated on densities that were converged without them. Whatever the cluster leaves out, such as most of a molecule's binding by dispersion, stays the hybrid's. As a test of the cut, the change from r²SCAN+rVV10 to HSE06-D3(BJ) in the barrier differs by 0.01 eV between cluster and slab, or 4% of that value. In six steps of deposition, ωB97M-V's values on a cluster lay a mean 0.07 eV (6%) from its values on the whole slab in our DFT code, mostly binding more, and 0.19 eV (25%) for one adsorption.", "zero_point_terms": "They are harmonic, from the vibrations of 11 atoms at and around the reacting bonds, with all the others held. DFT's are from central differences of 0.03 Å, which soften the turning of an X–H, so that a free H₂'s or HF's reads up to about 200i cm⁻¹. "}, "known_errors": ["For five abstractions of H from silanes and germane by H or Br atoms in the gas, whose measured activation energies are 0.03 to 0.22 eV, r²SCAN+rVV10 and HSE06-D3(BJ) gave no barrier, and CCSD(T) on r²SCAN+rVV10's paths was 67% too low, so all missed our mark. These checks, and any counts of repeated searches, are from calculations in our DFT code, another code. The quickest 26 of 28 steps that were searched afresh in both codes had the same sort of outcome, though in one a search found only a part of the path. Their r²SCAN+rVV10 barriers and other energies differed by a mean 0.018 eV (under 2%), and by at most 0.05 eV but for two reaction energies (0.13 and 0.28 eV), whose searches probably found different products. The other 2 weren't compared.", "In a random 44 steps with a whole barrier, a harder search from another seed moved that by a mean 0.04 eV (3%), and lowered no highest saddle by over 0.05 eV, but in two it found only a barrier 0.3 or 0.5 eV (5 or 48%) higher. Of eight with a partial or stray path, it lowered one by 1.05 eV (75% of those barriers' mean). Of 11 with no barrier, it gave a saddle in one. ", "Energies are electronic ones, extrapolated to no smearing, with no zero-point, thermal or entropy terms and no spin–orbit coupling. They hold for this slab and coverage, and the slab's size wasn't varied for this case."], "doubts": ["Semilocal DFT spreads an unpaired electron too widely, which usually lowers a radical's barriers, and can remove them."], "reacting_bonds": {"mechanism_searched": "The reacting Si atom takes F from the molecule, whose rest leaves as a radical.", "site_and_mechanism": "directly", "bonds_to_form": ["Si46–F73"], "bonds_to_break": ["F73–S72"]}, "outcome": "One saddle was found on the path.", "values": [{"quantity": "barrier", "definition": "The energy of the saddle less that of the path's start.", "eV": {"r²SCAN+rVV10": 0.32, "HSE06-D3(BJ)": 0.52, "rev-vdW-DF2": 0.01, "RPBE": 0.07, "ωB97M-V on a cluster": 0.65}, "agreement": "The slab's 3 methods with dispersion span 0.51 eV, or 159% of r²SCAN+rVV10's value.", "zero_point_term_to_add_eV": {"r²SCAN+rVV10": -0.09}}, {"quantity": "saddle's energy from the gas", "definition": "The energy of the saddle less that of the reactants apart. It's negative where the saddle lies below the gas's level.", "eV": {"r²SCAN+rVV10": 0.14, "HSE06-D3(BJ)": 0.33, "rev-vdW-DF2": -0.17, "RPBE": 0.16, "ωB97M-V on a cluster": 0.47}, "agreement": "The slab's 3 methods with dispersion disagree on the sign, and span 0.50 eV, or 357% of r²SCAN+rVV10's value. RPBE, without dispersion, has the same sign as r²SCAN+rVV10.", "zero_point_term_to_add_eV": {"r²SCAN+rVV10": -0.09}}, {"quantity": "reverse barrier", "definition": "The energy of the saddle less that of the path's end.", "eV": {"r²SCAN+rVV10": 1.92, "HSE06-D3(BJ)": 1.93, "rev-vdW-DF2": 1.77, "RPBE": 1.91, "ωB97M-V on a cluster": 2.14}, "agreement": "The slab's 3 methods with dispersion span 0.16 eV, or 8% of r²SCAN+rVV10's value.", "zero_point_term_to_add_eV": {"r²SCAN+rVV10": -0.01}}, {"quantity": "largest rise", "definition": "Each method's own largest rise from one state to a later one, between the reactants and the products, among the states that it calculated. In r²SCAN+rVV10 it's from the path's start to the saddle.", "eV": {"r²SCAN+rVV10": 0.32, "HSE06-D3(BJ)": 0.52, "rev-vdW-DF2": 0.28, "RPBE": 0.16, "ωB97M-V on a cluster": 0.65}, "agreement": "The slab's 3 methods with dispersion span 0.24 eV, or 75% of r²SCAN+rVV10's value.", "zero_point_term_to_add_eV": {"r²SCAN+rVV10": -0.09}}, {"quantity": "adsorption energy", "definition": "The energy of the path's start less that of the reactants apart. It's negative where the gas binds, before it reacts. Only places near the reacting sites were searched.", "eV": {"r²SCAN+rVV10": -0.19, "HSE06-D3(BJ)": -0.19, "rev-vdW-DF2": -0.18, "RPBE": 0.1, "ωB97M-V on a cluster": -0.17}, "agreement": "The slab's 3 methods with dispersion agree on the sign, and span 0.01 eV, or 5% of r²SCAN+rVV10's value. RPBE, without dispersion, has the opposite sign to r²SCAN+rVV10.", "zero_point_term_to_add_eV": {"r²SCAN+rVV10": 0.0}}, {"quantity": "reaction energy", "definition": "The energy of the products apart less that of the reactants apart. It's negative where the step releases energy. The surface after was relaxed from this path's end, and may not be in its lowest form.", "eV": {"r²SCAN+rVV10": -1.52, "HSE06-D3(BJ)": -1.35, "rev-vdW-DF2": -1.65, "RPBE": -1.76, "ωB97M-V on a cluster": -1.4}, "agreement": "The slab's 3 methods with dispersion agree on the sign, and span 0.30 eV, or 20% of r²SCAN+rVV10's value. RPBE, without dispersion, has the same sign as r²SCAN+rVV10.", "zero_point_term_to_add_eV": {"r²SCAN+rVV10": -0.08}}, {"quantity": "reaction energy before anything leaves", "definition": "The energy of the path's end less that of the reactants apart.", "eV": {"r²SCAN+rVV10": -1.78, "HSE06-D3(BJ)": -1.6, "rev-vdW-DF2": -1.94, "RPBE": -1.75, "ωB97M-V on a cluster": -1.66}, "agreement": "The slab's 3 methods with dispersion agree on the sign, and span 0.34 eV, or 19% of r²SCAN+rVV10's value. RPBE, without dispersion, has the same sign as r²SCAN+rVV10.", "zero_point_term_to_add_eV": {"r²SCAN+rVV10": -0.08}}, {"quantity": "desorption energy of what leaves", "definition": "The energy of the products apart less that of the path's end. It includes the surface's relaxation afterwards, and no barrier to it was searched for.", "eV": {"r²SCAN+rVV10": 0.26, "HSE06-D3(BJ)": 0.25, "rev-vdW-DF2": 0.28, "RPBE": -0.01, "ωB97M-V on a cluster": 0.26}, "agreement": "The slab's 3 methods with dispersion agree on the sign, and span 0.03 eV, or 12% of r²SCAN+rVV10's value.", "zero_point_term_to_add_eV": {"r²SCAN+rVV10": 0.0}}], "rate_constants": {"about": "log₁₀ of rates in s⁻¹ over one saddle at one site, by harmonic transition-state theory. Each takes its method's energies, and r²SCAN+rVV10's quantum vibrations of the atoms that the zero-point terms cover, with those under 50 cm⁻¹ raised to that. The spread is that of the methods with dispersion. It isn't the whole error, since tunnelling, other paths, anharmonic motion and the other atoms' entropy are left out. None is given where a barrier is too low for the theory, or from a molecule that the method binds by under 3kT. They haven't been checked against measurements, and aren't rates of growth or etching.", "tables": [{"of": "From the gas over the saddle. It's for a free site and an ideal gas at 1 Torr, and holds while adsorbed molecules mostly desorb again. None is given where they would mostly fill the site.", "rates": [{"celsius": 25, "log10_per_second": {"r²SCAN+rVV10": 1.2, "HSE06-D3(BJ)": -2.1, "rev-vdW-DF2": null, "RPBE": 0.8, "ωB97M-V on a cluster": -4.5}}, {"celsius": 250, "log10_per_second": {"r²SCAN+rVV10": 2.3, "HSE06-D3(BJ)": 0.5, "rev-vdW-DF2": null, "RPBE": 2.1, "ωB97M-V on a cluster": -0.9}}, {"celsius": 600, "log10_per_second": {"r²SCAN+rVV10": 3.1, "HSE06-D3(BJ)": 2.0, "rev-vdW-DF2": null, "RPBE": 3.0, "ωB97M-V on a cluster": 1.2}}]}, {"of": "From the path's start over the saddle. The molecule can desorb instead, so this doesn't rank gases by how readily they react.", "rates": [{"celsius": 25, "log10_per_second": {"r²SCAN+rVV10": 8.9, "HSE06-D3(BJ)": 5.6, "rev-vdW-DF2": null, "RPBE": null, "ωB97M-V on a cluster": 3.5}}, {"celsius": 250, "log10_per_second": {"r²SCAN+rVV10": 10.9, "HSE06-D3(BJ)": 9.0, "rev-vdW-DF2": null, "RPBE": null, "ωB97M-V on a cluster": 7.8}}]}, {"of": "Backwards from the path's end over the saddle. The molecule can desorb instead, so this doesn't rank gases by how readily they react.", "rates": [{"celsius": 25, "log10_per_second": {"r²SCAN+rVV10": -20.2, "HSE06-D3(BJ)": -20.3, "rev-vdW-DF2": -17.6, "RPBE": null, "ωB97M-V on a cluster": -23.8}, "spread_in_decades": 6.2}, {"celsius": 250, "log10_per_second": {"r²SCAN+rVV10": -6.2, "HSE06-D3(BJ)": -6.3, "rev-vdW-DF2": -4.8, "RPBE": null, "ωB97M-V on a cluster": -8.3}, "spread_in_decades": 3.5}, {"celsius": 600, "log10_per_second": {"r²SCAN+rVV10": 1.2, "HSE06-D3(BJ)": 1.1, "rev-vdW-DF2": 2.0, "RPBE": null, "ωB97M-V on a cluster": -0.1}, "spread_in_decades": 2.1}]}]}, "notes": ["A separate search over sites and conformers found no product of this equation alone that lies more than 0.05 eV below this path's."], "states": {"about": "All of these are r²SCAN+rVV10's, unless a key names another method. An atom's number is its place in the cell, and a bonded neighbour is any atom within about 1.3 times the sum of the covalent radii, which at a saddle can be a mere contact. Energies count from the surface before the step, with any arriving gas far away. An imaginary wavenumber is from DFT's curvature along a direction that the optimiser's model gave, so its size is roughly a lower limit. An atom's moment is that within its Voronoi cell. A slab's gap and edges are those of the whole thin slab at its k-points, surface states and underside included, so they aren't the material's own. Those points omit Γ, so they can overstate even the slab's gap, and serve only to compare states. Where a molecule has no bound empty level, its LUMO is a state of its box. The dipole is the whole cell's, and is positive where its positive end is on top. Bader's charges are left out where their basins were doubtful, and on a slab with covalent bonds between like atoms, where their signs can mislead. Hirshfeld's are on another scale, and are usually several times smaller. ", "in_order": [{"state": "the surface before the step", "is": "a minimum", "bonded_neighbours_Å": {"Si46": "Si45 2.33, Si37 2.33, Si43 2.33"}, "hirshfeld_charges_e": {"Si46": 0.02}, "moments_muB": {"cell": 1.0, "Si46": 0.67}, "gap_eV": {"r²SCAN+rVV10": 1.1, "HSE06-D3(BJ)": 1.49}, "band_edges_from_the_vacuum_eV": {"r²SCAN+rVV10": {"highest_filled": -5.06, "lowest_empty": -3.96}, "HSE06-D3(BJ)": {"highest_filled": -5.3, "lowest_empty": -3.8}}, "dipole_e_Å": -0.01}, {"state": "the arriving gas", "is": "a molecule of SF₆", "lengths_Å": {"F73–S72": 1.57}, "bonded_neighbours_Å": {"S72": "F75 1.57, F76 1.57, F77 1.57, F78 1.57, F74 1.57, F73 1.57", "F73": "S72 1.57"}, "hirshfeld_charges_e": {"S72": 0.63, "F73": -0.1}, "homo_lumo_gap_eV": {"r²SCAN+rVV10": 8.13, "HSE06-D3(BJ)": 9.95}}, {"state": "the path's start", "is": "a minimum", "energy_eV": -0.19, "lengths_Å": {"Si46–F73": 3.55, "F73–S72": 1.58}, "bonded_neighbours_Å": {"Si46": "Si43 2.33, Si37 2.33, Si45 2.33", "S72": "F78 1.57, F77 1.57, F76 1.57, F75 1.57, F74 1.58, F73 1.58", "F73": "S72 1.58"}, "hirshfeld_charges_e": {"Si46": 0.01, "S72": 0.63, "F73": -0.09}, "moments_muB": {"cell": 1.0, "Si46": 0.65}, "gap_eV": {"r²SCAN+rVV10": 1.11, "HSE06-D3(BJ)": 1.51}, "dipole_e_Å": 0.01}, {"state": "the saddle", "is": "a saddle", "energy_eV": 0.14, "lengths_Å": {"Si46–F73": 2.34, "F73–S72": 1.75}, "angles_deg": {"S72–F73–Si46": 175}, "imaginary_wavenumber_per_cm": 436, "bonded_neighbours_Å": {"Si46": "Si45 2.32, Si37 2.32, Si43 2.32", "S72": "F78 1.57, F77 1.60, F76 1.60, F75 1.60, F74 1.60, F73 1.75", "F73": "S72 1.75"}, "hirshfeld_charges_e": {"Si46": 0.07, "S72": 0.61, "F73": -0.14}, "moments_muB": {"cell": 1.0, "Si46": 0.4, "S72": 0.14}, "gap_eV": {"r²SCAN+rVV10": 0.84, "HSE06-D3(BJ)": 1.13}, "dipole_e_Å": -0.22}, {"state": "the path's end", "is": "a minimum", "energy_eV": -1.78, "lengths_Å": {"Si46–F73": 1.63, "F73–S72": 2.8}, "bonded_neighbours_Å": {"Si46": "F73 1.63, Si37 2.34, Si43 2.34, Si45 2.34", "S72": "F78 1.55, F77 1.61, F75 1.62, F76 1.62, F74 1.63", "F73": "Si46 1.63"}, "hirshfeld_charges_e": {"Si46": 0.17, "S72": 0.58, "F73": -0.2}, "moments_muB": {"cell": 1.0, "S72": 0.46, "F74": 0.13, "F76": 0.13, "F75": 0.13}, "gap_eV": {"r²SCAN+rVV10": 0.35, "HSE06-D3(BJ)": 0.88}, "dipole_e_Å": -0.23}, {"state": "the surface after the step", "is": "a minimum", "lengths_Å": {"Si46–F73": 1.62}, "bonded_neighbours_Å": {"Si46": "F73 1.62, Si45 2.35, Si37 2.35, Si43 2.35", "F73": "Si46 1.62"}, "hirshfeld_charges_e": {"Si46": 0.17, "F73": -0.2}, "gap_eV": {"r²SCAN+rVV10": 1.42, "HSE06-D3(BJ)": 1.84}, "band_edges_from_the_vacuum_eV": {"r²SCAN+rVV10": {"highest_filled": -5.25, "lowest_empty": -3.83}, "HSE06-D3(BJ)": {"highest_filled": -5.5, "lowest_empty": -3.66}}, "dipole_e_Å": -0.13}, {"state": "the leaving gas", "is": "a molecule of SF₅", "bonded_neighbours_Å": {"S72": "F78 1.55, F76 1.62, F75 1.62, F77 1.62, F74 1.62"}, "hirshfeld_charges_e": {"S72": 0.58}, "moments_muB": {"molecule": 1.0, "S72": 0.48, "F74": 0.13, "F75": 0.13, "F76": 0.13}, "homo_lumo_gap_eV": {"r²SCAN+rVV10": 2.63, "HSE06-D3(BJ)": 3.67}}]}, "structures": {"about": "Positions in Å of the reacting groups and the atoms that hold them, with the vacuum along +z. The minima and saddles are r²SCAN+rVV10's. The slab is periodic in its plane, so two bonded atoms may be printed a cell apart.", "the path's start": "Si37 5.77 5.55 13.77; Si43 1.92 5.55 13.77; Si45 3.84 2.21 13.77; Si46 3.85 4.44 14.45; S72 6.23 3.03 18.77; F73 5.47 3.49 17.47; F74 7.36 2.38 17.88; F75 5.44 1.67 18.76; F76 7.03 4.39 18.77; F77 5.11 3.69 19.66; F78 7.00 2.58 20.06", "the saddle": "Si37 5.79 5.56 13.76; Si43 1.90 5.56 13.76; Si45 3.84 2.19 13.76; Si46 3.85 4.44 14.35; S72 4.29 4.12 18.39; F73 4.02 4.31 16.67; F74 5.66 3.35 18.07; F75 3.50 2.72 18.33; F76 5.07 5.51 18.41; F77 2.91 4.88 18.67; F78 4.52 3.94 19.93", "the path's end": "Si37 5.78 5.55 13.76; Si43 1.91 5.55 13.75; Si45 3.85 2.21 13.76; Si46 3.85 4.44 14.48; S72 4.97 3.76 18.57; F73 3.83 4.45 16.11; F74 6.29 3.02 17.96; F75 4.15 2.37 18.45; F76 5.78 5.16 18.59; F77 3.64 4.50 19.10; F78 5.42 3.43 20.02"}, "run_times": ["search for the step's paths with the learned potential PET-MAD and D3(BJ) (78 atoms): 962 s on 16 vCPUs (AMD EPYC).", "starts for a second search with the learned potential PET-MAD and D3(BJ) (78 atoms): 126 s on 8 vCPUs (Intel Xeon).", "searches for saddles and their ends with a learned potential, and not DFT (78 atoms): 54 s on one shared H100.", "search for the lowest product with the learned potential PET-MAD and D3(BJ) (78 atoms): 87 s on 16 vCPUs (AMD EPYC).", "first guesses at the step's saddles with the learned potential PET-MAD and D3(BJ) (78 atoms): 214 s on 16 vCPUs (AMD EPYC).", "relaxations with a learned potential, and not DFT (72 atoms): 8 s on one shared H100.", "checks of the proposed structures with the learned potential PET-MAD and D3(BJ) (78 atoms): 36 s on 8 vCPUs (AMD EPYC).", "single points of a molecule or a capped cluster in HSE06-D3(BJ), ωB97M-V, r²SCAN+rVV10, in a triple-zeta basis, in PySCF, 4 runs (6 to 14 atoms): 52 to 124 s each on 8 vCPUs (AMD EPYC, Intel Xeon).", "single points of a molecule or a capped cluster in HSE06-D3(BJ), ωB97M-V, r²SCAN+rVV10, in a triple-zeta basis, in PySCF, 3 runs (20 atoms): 337 to 645 s each on 16 vCPUs (AMD EPYC)."]}